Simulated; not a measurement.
{"formula": "Ti2CrSi2", "space_group": "P4/mbm", "property": "optical response and colour of a metal", "method": {"name": "r²SCAN", "program": "dft", "known_error": "In our tests on 21 metals, its reflectance near 633 nm missed the measured one by 4 percentage points in the median, but by 19 to 28 in copper, TiN and AuAl₂, and in an earlier test by 38 in VN."}, "notes": ["The spectrum is that of independent particles, without local fields or spin–orbit coupling. The free electrons' damping isn't calculated, but taken as 0.1 eV. The transitions between bands are smeared by 0.1 eV, and their lifetimes, which would smooth peaks and dips, are left out.", "A reflectance is a flat surface's at normal incidence, and the colour is that of its mirror reflection in daylight. They and ε are means over polarisations. The film is free-standing and has that mean ε, and the sunlight is AM1.5G. The sphere is far smaller than the wavelength, and a value for a range is a mean over photon energy.", "These are the figures of the magnetic order that is given, and can change much with that order. The plasma energy and colour can be far off if the moments are false.", "The lowest plasmon is taken as the first energy at which ε₁ rises through zero with an ε₂ under 2, or under 5 if that zero is sharp. The strongest peak of energy loss can lie far higher. Over 8 eV ε₁ often grazes zero, so the plasmon can be many eV wide, and another zero could have counted. Its energy hasn't been tested against measurement.", "The remaining notes are on the crystal's structure and ground state.", "r²SCAN puts the magnetic metals Cr, Fe and Co too low in energy beside many of their compounds, so one that has been made can seem unstable, most of all where that element is among its competing phases.", "r²SCAN can give a metal moments that are too large, or that the real one lacks, and can choose the wrong order."], "structure": {"cell": {"a": 6.355, "c": 3.531}, "sites": [["Ti", "4g", 0.1707, 0.6707, 0], ["Cr", "2b", 0, 0, 0.5], ["Si", "4h", 0.3685, 0.8685, 0.5]], "relaxed_in": "r²SCAN", "starting_structure": "a calculated one from the Alexandria database"}, "values": {"unscreened_plasma_energy_of_free_electrons_eV": 2.66, "least_unscreened_plasma_energy_over_polarisations_eV": 2.54, "polarisation_of_plasmon_and_onset": "along c", "lowest_plasmon_eV": 19.3, "interband_onset_eV": null, "reflectance_percent": {"450 nm": 52, "550 nm": 55, "633 nm": 53, "650 nm": 53}, "permittivity_at_633_nm": {"ε1": 8.2, "ε2": 24}, "interband_ε2": {"0.5 eV": 33, "0.75 eV": 39, "1 eV": 34, "1.25 eV": 31, "1.5 eV": 27, "2 eV": 25, "3 eV": 15, "5 eV": 8.6}, "colour_CIELAB": {"L*": 79, "a*": -1, "b*": 2, "C*": 2}, "sunlight_absorbed_by_an_opaque_piece_percent": 45, "daylight_through_a_10_nm_film_percent": 18, "width_of_hyperbolic_range_eV": 0.0, "absorption_of_a_small_sphere_in_water_um2_per_um3": {"400 to 700 nm": 12, "700 to 1350 nm": 4.4}, "mean_interband_ε2_from_800_to_2500_nm": 33}, "ground_state": {"method": "r²SCAN", "program": "dft", "energy_above_hull_meV_per_atom": 46, "magnetic_order": "ferromagnetic"}, "notes_on_the_results": {"notes": ["The free electrons' plasma energy is 2.66 eV (2.5 across c and 2.9 along c). The plasmon is given for light polarised along c, where the crystal conducts best. That polarisation's ε₁ first rises through zero at 0.47 eV, but with an ε₂ of 38 that is too damped to count as a plasmon. The lowest zero that is sharp, or has little loss, is the plasmon at 19.30 eV.", "Up to 8 eV, the mean ε₂ of the transitions between bands has a local peak of 39 at 0.8 eV. For light polarised along c, the ε₂ of the transitions between bands is already over 1 at 0.3 eV, the lowest energy that is looked at, so no onset is given. A clear window, in which it stays under 1 just above the plasmon, is looked for only where the plasmon lies under 5 eV.", "At 633 nm, depending on the polarisation, it reflects 55% across c and 47% along c, a contrast of 8 points.", "The absorption of a small sphere of it in water has no strong, clear peak between 0.5 and 5 eV, but rises to 46 μm² per μm³ by 5 eV. The sphere's plasmon needs ε₁ near −3.5 and a small ε₂.", "From 2.20 eV to 4.29 eV, ε₁ is negative for one polarisation and positive for another, and that is the widest of several such stretches. But to count as hyperbolic it has to be larger in size than ε₂ in both, and no such range is 0.05 eV wide. Within that stretch it comes nearest at 3.26 eV, where ε is −3.7 + 14i across c and 3.8 + 14i along c."]}, "run_times": {"this_property": ["r²SCAN single point with independent-particle optics (10 atoms, 648 k-points, 324-point k-mesh for the optics, 125 bands, k·p interpolation between the k-points, spin-polarised): 58 s on 16 vCPUs (Intel Xeon)."]}}